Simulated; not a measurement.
{"formula": "SrAgAl2Si", "space_group": "Imm2", "property": "plasma frequency and Fermi velocity", "method": {"name": "r²SCAN", "program": "The DFT code and BoltzTraP2 26.3.1", "known_error": "In our tests on 28 metals, its plasma frequencies missed the measured ones by 13% in the median and were mostly too high, most of all in the magnets Fe and FeSn, at 1.7 and 2.6 times the measured."}, "notes": ["BoltzTraP2 interpolated the bands from 322 irreducible k-points. The sums over the Fermi surface are at 300 K, without spin–orbit coupling. The plasma frequency is Drude's, unscreened. All electrons are taken to have one mean free path λ, which isn't calculated. Correlations that make electrons heavier are left out."], "caution": "The crystal's structure or ground state is in some doubt; see the notes after the results.", "structure": {"cell": {"a": 4.237, "b": 4.431, "c": 11.081}, "sites": [["Sr", "2a", 0, 0, 0], ["Ag", "2b", 0, 0.5, 0.2559], ["Al", "2a", 0, 0, 0.6173], ["Al", "2b", 0, 0.5, 0.756], ["Si", "2a", 0, 0, 0.3908]], "relaxed_in": "r²SCAN", "starting_structure": "a calculated one from the Alexandria database"}, "values": {"plasma_frequency_eV": 4.33, "rms_fermi_velocity_1e5_m_per_s": 8.3, "resistivity_times_mean_free_path_1e-16_ohm_m2": 22.8, "lowest_plasma_frequency_eV": 2.99, "highest_plasma_frequency_eV": 5.17, "resistivity_times_mean_free_path_along_best_axis_1e-16_ohm_m2": 16.5, "resistivity_times_mean_free_path_along_worst_axis_1e-16_ohm_m2": 40.2}, "ground_state": {"method": "r²SCAN", "program": "dft", "energy_above_hull_meV_per_atom": 37, "magnetic_order": "none"}, "notes_on_the_results": {"notes": ["The plasma frequency is 5.17 eV along a, 4.55 along b and 2.99 along c, with a root mean square of 4.33. On their own k-mesh, these sums have 0.22 states per eV and atom at the Fermi level.", "The resistivity times λ is 16.5 × 10⁻¹⁶ Ω m² along a, 21.6 along b and 40.2 along c, with a harmonic mean of 22.8.", "The remaining notes are on the crystal's structure and ground state.", "The crystal lies 37 meV per atom above another structure of this formula, one from our own calculations in space group I4mm."]}, "run_times": {"this_property": ["r²SCAN single point with band energies, 3 runs (5 atoms, 480 k-points): from 19 s (bands at 152 k-points) to 28 s (bands at 320 k-points) on 4 vCPUs (AMD EPYC), summing to 67 s.", "BoltzTraP2, band interpolation and Boltzmann transport, 2 runs (5 atoms, 2 bands): 5 s (322 irreducible k-points) and 6 s (152 irreducible k-points) on 4 vCPUs (AMD EPYC).", "Together these used 5.2 vCPU-minutes."]}}